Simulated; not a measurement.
{"formula": "FeGa3", "space_group": "P4_2/mnm", "property": "core-level shift in X-ray photoemission", "of": {"line": "Ga 2p", "reference": "gallium, in space group 64"}, "method": {"name": "r²SCAN without spin–orbit coupling, with a core electron taken out of one atom in a supercell of 32 atoms, and the valence electrons relaxed (ΔSCF). Our own script subtracts the reference crystal's result", "program": "VASP 6.6.1, with our DFT code and pydefect 0.10.1 for a charged supercell's images", "known_error": "In our tests on 31 lines of mostly covalent crystals with a gap and no oxygen or halogen, it missed the measured shifts by 0.3 eV on average, usually too high, and by about 0.9 in diamond, AlN and ZnS, while in ionic oxides most shifts were about 1 eV too high."}, "notes": ["The hole leaves the supercell charged. The screening part includes a correction of +0.12 eV for its periodic images, with the electrons' permittivity of 22.1 to 22.2 that our DFT code gives in r²SCAN.", "Counted from the valence band's top, as the known error's measurements of such crystals are too, a shift tells as much of that top as of the atom's charge. Counted from the Fermi level, as most spectra are, the line would lie higher by up to that top's real distance from the conduction band. The top is r²SCAN's, whose error differs between kinds of state, so a small shift between two crystals with unlike tops may be the functional's.", "The sites of Ga are numbered as the structure lists them, and a value without a site is the mean over its atoms.", "A positive shift is a higher binding energy than the reference's. The initial-state part is from the level's depth in the ground state, and the screening part is positive where the hole is screened less well than in the reference. Satellites, vibrations and surfaces are left out.", "The level's depth is from the crystal's own cell, and the screening part from two runs of the supercell with the same settings, with the hole and without. There the hole's atom is a species of its own, and the others may have softer PAW files.", "The reference was calculated at its measured structure.", "The remaining notes are on the crystal's structure and ground state.", "In an intermetallic compound, boride, carbide or silicide of a transition metal, the gap in r²SCAN can be too wide as well as too narrow."], "values": {"binding_energy_from_the_valence_band_top_eV": 1116.06, "binding_energy_shift_eV": -0.34, "initial_state_part_eV": -0.64, "screening_part_eV": 0.3, "binding_energy_from_the_valence_band_top_by_site_eV": {"Ga1": 1116.15, "Ga2": 1116.01}, "binding_energy_shift_by_site_eV": {"Ga1": -0.25, "Ga2": -0.39}, "initial_state_part_by_site_eV": {"Ga1": -0.55, "Ga2": -0.69}, "screening_part_by_site_eV": {"Ga1": 0.3, "Ga2": 0.3}, "counted_from": "the valence band's top", "reference_counted_from": "the Fermi level"}, "structure": {"cell": {"a": 6.185, "c": 6.495}, "sites": [["Fe", "4f", 0.157, 0.157, 0], ["Ga", "4c", 0, 0.5, 0], ["Ga", "8j", 0.3447, 0.3447, 0.2637]], "relaxed_in": "r²SCAN", "starting_structure": "a measured one from the Crystallography Open Database"}, "ground_state": {"method": "r²SCAN", "program": "our DFT code", "energy_above_hull_meV_per_atom": 0, "magnetic_order": "none"}, "run_times": {"this_property": ["Our DFT code, r²SCAN DFPT permittivity and Born charges with their ground state (16 atoms, 128 k-points, 128-point k-mesh for the density and further k-points of its own for the field's response): 21 s on 16 vCPUs (AMD EPYC).", "pydefect, image-charge correction: 3 s on 4 vCPUs (AMD EPYC).", "Its runs, timed or not, include those on its reference."]}}